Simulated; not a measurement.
{"formula": "UBr4F", "space_group": "I4/m", "property": "electric field gradients and quadrupole couplings", "method": {"name": "r²SCAN+rVV10", "program": "dft", "known_error": "In our tests on 74 crystals, none a known magnet or with a U, 83 quadrupole couplings lay typically 10% from the measured ones, but small ones can be far off, and in four salts with nearly degenerate d orbitals Fe's Mössbauer splittings were mostly 1.6 to 3 times too large."}, "notes": ["The gradients are for atoms at rest. Vzz is the tensor's principal value of largest size. A coupling is the size of eQVzz/h, for the isotope's tabulated quadrupole moment Q (Stone, IAEA, INDC(NDS)-0833, 2021).", "Spin–orbit coupling is left out, which can move the gradients at and beside U. In our tests it moved some heavy elements' by next to nothing, and Bi's in Bi₂Se₃ by over half.", "The gradients are those of the magnetic state, whose order, uneven filling of the orbitals or slight distortion can give a site a gradient or an asymmetry that the structure's symmetry forbids. Where it makes a site's atoms differ, the largest is given. An NQR line leaves out the hyperfine field of that order, which would split it.", "The remaining notes are on the crystal's structure and ground state.", "A partly filled 5f shell has several states in r²SCAN, and a calculation can end in one that is up to 0.1 eV per atom above the lowest, with another gap and another ranking of the magnetic orders.", "The ground state's moments on uranium are the spins alone, without the orbital moments that spin–orbit coupling brings. The real moments on uranium, and their order, may be quite different, or they may vanish.", "r²SCAN puts the filled 5f levels of uranium too high and the empty ones too low, so the real gap may be much wider than r²SCAN's, as it was by 1.5 to 2 eV in our tests of three dioxides.", "With spin–orbit coupling a gap in r²SCAN+rVV10 is usually too narrow, so it needn't be nearer the real one than the gap without.", "r²SCAN+rVV10 can choose the wrong magnetic order, or give one to a crystal that really has none."], "structure": {"cell": {"a": 9.268, "c": 4.458}, "sites": [["U", "2a", 0, 0, 0], ["Br", "8h", 0.0746, 0.2742, 0], ["F", "2b", 0, 0, 0.5]], "relaxed_in": "r²SCAN+rVV10", "starting_structure": "a calculated one, made by putting other elements into a structure from the Materials Project or the Crystallography Open Database and relaxing it with the learned potential PET-OMat"}, "values": {"sites": {"U": {"Vzz_1e21_V_per_m2": null}, "Br": {"Vzz_1e21_V_per_m2": 12.0, "asymmetry": 0.36, "Vzz_axis": "at right angles to c (towards a neighbouring U)", "isotope": "79Br", "quadrupole_coupling_size_MHz": 89.6, "highest_NQR_line_MHz": 45.8}, "F": {"Vzz_1e21_V_per_m2": 6.34, "asymmetry": 0.0}}}, "ground_state": {"method": "r²SCAN+rVV10", "program": "dft", "energy_above_hull_meV_per_atom": 9, "magnetic_order": "antiferromagnetic"}, "notes_on_the_results": {"notes": ["In 10²¹ V/m², Vzz comes out as −0.2 (asymmetry 0.04) at U. That isn't given as a value, since the f shell may be partly filled, and this calculation can't be relied on for which of its orbitals are filled.", "By Löwdin's projections, Br's p orbital along the axis of Vzz holds 1.62 electrons, and the two across it 1.77 each on average. These counts move charge from anions to cations, so they compare only between sites with like neighbours, and to about 0.03 electron. In our tests an imbalance of under 0.2 electron followed the gradient poorly."]}, "run_times": {"this_property": ["r²SCAN+rVV10 single point with electric field gradients (12 atoms, 96 k-points, spin-polarised): 48 s on 16 vCPUs (AMD EPYC).", "r²SCAN+rVV10 single point (12 atoms, 96 k-points, spin-polarised): 52 s on 16 vCPUs (AMD EPYC).", "Together these used 27 vCPU-minutes."]}}